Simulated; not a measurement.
{"formula": "Cs2Mn3CrF12", "space_group": "R-3m", "property": "band gap", "method": {"name": "HSE06, without phonons or spin–orbit coupling", "program": "dft", "known_error": "In our tests HSE06 and r²SCAN disagreed on which magnets are half-metals, as on Co₂MnSi and Co₂FeSi, and we have no test of one spin's gap against measurement."}, "notes": ["HSE06 exaggerates a metal's splitting of the spins, and can make a half-metal of one that really has no such gap, or no moments.", "The calculation keeps the crystal's symmetry, so it could miss a gap that needs orbitals or charges to order, or atoms to pair.", "The remaining notes are on the crystal's structure and ground state.", "r²SCAN+U can choose the wrong magnetic order, or give one to a crystal that really has none."], "caution": "The crystal's structure or ground state is in some doubt; see the notes after the results.", "structure": {"cell": {"a": 7.421, "c": 18.607}, "sites": [["Cs", "6c", 0, 0, 0.3737], ["Mn", "9d", 0.5, 0, 0.5], ["Cr", "3a", 0, 0, 0], ["F", "18h", 0.1237, 0.8763, 0.9427], ["F", "18h", 0.1283, 0.8717, 0.1916]], "relaxed_in": "r²SCAN+U (U = 1.7 eV on Mn and 1 eV on Cr)", "starting_structure": "a guess, made by putting other elements into another crystal's structure, and relaxing or resizing it with learned potentials"}, "values": {"band_gap_eV": 0.0, "gap_of_one_spin_eV": 9.02, "sizes_of_the_largest_moments_within_atomic_spheres_μB": {"Mn": 3.96, "Cr": 2.46}}, "ground_state": {"method": "r²SCAN+U", "program": "dft", "energy_above_hull_meV_per_atom": 0, "band_gap_eV": 0.0, "magnetic_order": "ferromagnetic"}, "notes_on_the_results": {"notes": ["The bands touch, cross or nearly do, so any gap is under 0.05 eV.", "The band edges aren't followed once the gap has closed, so how far the bands overlap or have crossed is unknown.", "It is a half-metal in HSE06: the minority spin has a gap of 9.02 eV, with the Fermi level about 4.6 eV above the gap's lower edge.", "In r²SCAN+U it is a half-metal too.", "The remaining notes are on the crystal's structure and ground state.", "The crystal comes out as a metal with its U, which suits insulators: a U favours moments, and an order of charges or orbitals that would open a gap can be missed."]}, "run_times": {"this_property": ["HSE06 single point with band energies (18 atoms, 4×4×4 k-mesh, bands at 1 k-point, spin-polarised): 2.0 min on 16 vCPUs (Intel Xeon).", "HSE06 single point with band energies (18 atoms, 4×4×4 k-mesh, bands at 1 k-point, spin-polarised): 82 s on 32 vCPUs (Intel Xeon).", "PBEsol+U single point, 2 runs (18 atoms, 2×2×2 k-mesh, spin-polarised): 10 s each on 4 vCPUs (Intel Xeon).", "PBEsol+U search for the lowest filling of the orbitals (18 atoms, 2×2×2 k-mesh, spin-polarised, light settings): 26 s on 4 vCPUs (Intel Xeon).", "Together these used 79 vCPU-minutes."]}}